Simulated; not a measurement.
{"formula": "C13H18BrClO3", "space_group": "P2_1", "property": "refractive index and optical absorption", "method": {"name": "r²SCAN+rVV10 by independent particles, moved to HSE06's gap, without excitons, local fields, phonons or spin–orbit coupling", "program": "dft", "known_error": "In our tests on three crystals of molecules or rare-gas atoms the refractive index was 6 to 9% too high, partly because their relaxed cells are denser than the measured ones."}, "notes": ["The onsets rest on HSE06's gap, which is too narrow in such crystals, and leave out excitons, which lower a real edge and so take back much of that error, or reverse it. In our two tests, that gap lay 0.3 and 0.4 eV above the measured edge of absorption.", "The remaining notes are on the crystal's structure and ground state.", "In a crystal of molecules, the gap in r²SCAN+rVV10 was typically 35 to 45% narrower than by G₀W₀ in our tests."], "values": {"refractive_index_at_long_wavelengths": 1.66, "electronic_permittivity": 2.77, "refractive_index_at_589_nm": 1.69, "refractive_index_at_589_nm_by_polarisation": {"at 35° from c": 1.63, "at 35° from a": 1.7, "along b": 1.73}, "birefringence_at_long_wavelengths": 0.089, "birefringence_at_589_nm": 0.097, "abbe_number": 46, "onset_of_direct_absorption_at_1_per_μm_eV": 5.49, "onset_above_band_gap_eV": 0.04, "onset_of_direct_absorption_at_10_per_μm_eV": 5.65, "direct_absorption_at_589_nm_per_μm": 0, "efficiency_of_an_ideal_solar_cell_0.5_μm_thick_by_direct_absorption_percent": 0.0}, "structure": {"cell": {"a": 5.907, "b": 12.077, "c": 9.371, "beta": 90.68}, "sites": [["C", "2a", 0.0098, 0.0079, 0.0095], ["C", "2a", 0.0435, 0.3992, 0.1921], ["C", "2a", 0.1205, 0.491, 0.1294], ["C", "2a", 0.1386, 0.5, 0.8601], ["C", "2a", 0.1405, 0.8522, 0.8947], ["C", "2a", 0.2102, 0.6809, 0.2222], ["C", "2a", 0.2546, 0.1355, 0.1276], ["C", "2a", 0.3041, 0.5674, 0.1771], ["C", "2a", 0.3732, 0.0972, 0.6502], ["C", "2a", 0.4015, 0.7568, 0.2711], ["C", "2a", 0.3933, 0.7044, 0.5338], ["C", "2a", 0.4429, 0.5174, 0.3007], ["C", "2a", 0.4681, 0.2081, 0.6012], ["H", "2a", 0.0353, 0.4871, 0.7645], ["H", "2a", 0.0995, 0.3617, 0.291], ["H", "2a", 0.0903, 0.669, 0.3085], ["H", "2a", 0.119, 0.7195, 0.1339], ["H", "2a", 0.137, 0.1631, 0.2094], ["H", "2a", 0.235, 0.5764, 0.8487], ["H", "2a", 0.2537, 0.4298, 0.8709], ["H", "2a", 0.2515, 0.1109, 0.735], ["H", "2a", 0.2511, 0.6473, 0.5219], ["H", "2a", 0.3353, 0.8378, 0.3014], ["H", "2a", 0.3545, 0.066, 0.1687], ["H", "2a", 0.3316, 0.4982, 0.3896], ["H", "2a", 0.3252, 0.7863, 0.5562], ["H", "2a", 0.3677, 0.2028, 0.099], ["H", "2a", 0.4163, 0.5814, 0.086], ["H", "2a", 0.4795, 0.9396, 0.7324], ["H", "2a", 0.5039, 0.1778, 0.3754], ["H", "2a", 0.5183, 0.7698, 0.1828], ["O", "2a", 0.1357, 0.105, 0.9996], ["O", "2a", 0.1684, 0.9148, 0.014], ["O", "2a", 0.257, 0.7716, 0.873], ["Br", "2a", 0.1903, 0.0237, 0.4985], ["Cl", "2a", 0.229, 0.3026, 0.5654]], "relaxed_in": "r²SCAN+rVV10", "starting_structure": "a measured one from the Crystallography Open Database"}, "ground_state": {"method": "r²SCAN+rVV10", "program": "dft", "energy_above_hull_meV_per_atom": 161, "magnetic_order": "none"}, "notes_on_the_results": {"notes": ["Every transition is moved up by 1.14 eV, which makes the least direct gap 5.47 eV, as in HSE06. The band gap in HSE06 is 5.44 eV, and without phonons nothing is absorbed between the two.", "The transition across r²SCAN+rVV10's least direct gap, at Γ, is weak: its Kane energy 2|p|²/m is 0.06 eV, as a mean over polarisations. The first transition at that point whose mean Kane energy is 1 eV or more lies 0.59 eV higher.", "Some polarisation reaches 1 per μm at 5.47 eV, and at 5.65 eV all of them do, a spread of 0.18 eV. The first polarisation lies along b and the last at 25° from c, 90° apart.", "Up to 12 eV, the mean ε₂, smoothed by 0.1 eV, has peaks of 1.6 at 5.7 eV, 1.7 at 6.1 eV and 2.5 at 10.0 eV."]}, "run_times": {"this_property": ["HSE06 single point with band energies (72 atoms, 8 k-points, bands at 5 k-points): 46 s on 32 vCPUs (Intel Xeon).", "r²SCAN+rVV10 single point with independent-particle optics (72 atoms, 36 k-points, 18-point k-mesh for the optics, 269 bands, k·p interpolation between the k-points): 98 s on 16 vCPUs (Intel Xeon).", "r²SCAN+rVV10 single point with independent-particle optics (72 atoms, 36 k-points, 1 k-point for the optics, 106 empty bands): 65 s on 16 vCPUs (Intel Xeon).", "Together these used 68 vCPU-minutes."]}}